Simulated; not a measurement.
{"formula": "GaAl3Sb4", "space_group": "P-43m", "property": "point defect", "of": {"defect": "interstitial H"}, "method": {"name": "r²SCAN+rVV10 supercell at one k-point, searched from several starting structures in PBEsol, corrected for its size, and set against HSE06's band edges", "program": "VASP 6.6.1, with our DFT code for the band edges and the permittivity, and pydefect 0.10.1 for the correction", "known_error": "Hydrogen's levels were 0.07 eV from measured ones on average in eight semiconductors; formation energies were 0.5 eV off for Schottky and Frenkel pairs, nearly all in halides, and a like calculation of neutral oxygen vacancies was 0.8 eV off."}, "notes": ["Charges from +1 to −1 were calculated, in a supercell of 48 atoms whose images lie 10.6 Å apart. There, at one mean-value k-point, away from Γ, VASP relaxed ten defect structures with PBEsol, and then, with r²SCAN+rVV10, the best at each charge that the defect held. A relaxation stops, often at its first step in the second functional, once it is predicted to gain under 4 meV more in the first or 8 meV in the second, and that gain is counted. One that runs out of steps may have up to 50 meV left. The size correction (after Kumagai and Oba) uses a static permittivity of 12.5.", "H₂ is taken as no richer than at 1000 K and 1 bar, and all else is at 0 K.", "Only its likeliest places were calculated, so a lower one may have been missed. Only the nearest neighbours are listed, so longer bonds may be left out.", "The remaining notes are on the crystal's structure and ground state.", "Without spin–orbit coupling, a narrow gap in r²SCAN+rVV10 of a compound of Sb, Te, Hg or Tl can be too wide as well as too narrow.", "With spin–orbit coupling a gap in r²SCAN+rVV10 is usually too narrow, so it needn't be nearer the real one than the gap without."], "structure": {"cell": {"a": 6.146}, "sites": [["Ga", "1a", 0, 0, 0], ["Al", "3c", 0, 0.5, 0.5], ["Sb", "4e", 0.2494, 0.2494, 0.2494]], "relaxed_in": "r²SCAN+rVV10", "starting_structure": "an ordered model of a disordered alloy, made by putting other elements into a structure from the Materials Project or the Crystallography Open Database and relaxing it with the learned potential PET-OMat"}, "values": {"host_band_gap_eV": 1.12, "stable_charges": [1, -1], "transition_levels": [{"charges": "+1/-1", "above_valence_band_eV": 0.54, "below_conduction_band_eV": 0.58}], "formation_energy_with_fermi_level_at_valence_band_top_eV": {"+1": 1.42, "0": 2.29, "-1": 2.5}, "formation_energy_with_fermi_level_in_mid_gap_eV": 1.94, "growth_for_these_energies": {"favours_the_defect": "most", "chemical_potentials_from_elements_at_0_K_eV": {"H": -0.71}, "in_equilibrium_with": ["H₂ gas at 1000 K and 1 bar"]}, "capture_of_a_carrier": {"charge_before": 0, "captures": "hole", "zero_phonon_line_eV": 0.87, "relaxation_energy_eV": 0.23, "mean_phonon_energy_meV": 161, "huang_rhys_factor": null, "classical_barrier_to_nonradiative_capture_eV": 0.44, "emission_peak_if_radiative_eV": 0.64, "emission_width_at_300_K_eV": 0.46}}, "ground_state": {"method": "r²SCAN+rVV10", "program": "our DFT code", "energy_above_hull_meV_per_atom": 2, "magnetic_order": "none"}, "notes_on_the_results": {"notes": ["Aligned by the mean electrostatic potential, HSE06's valence-band top lies 0.19 eV below r²SCAN+rVV10's, and its conduction-band bottom 0.18 eV above r²SCAN+rVV10's, whose gap is 0.75 eV with the supercell's settings. These values leave out spin–orbit coupling, which narrows the ground state's gap by 0.21 eV. Unless it is said below, a deep level stays put while those edges move, so its depth changes by that edge's shift.", "The level (+1/−1) takes more than one electron at once (negative U), and there the charge 0 lies 0.33 eV higher.", "At a charge of +1, it has 1 Sb at 1.74 Å and 1 Ga at 1.79 Å. At a charge of −1, it has 2 Al at 1.80 to 1.84 Å.", "At a charge of 0 the defect can capture a hole from the valence-band top, which frees 0.87 eV. The atoms then move, by 2.6 amu^½ Å in mass-weighted distance, and give 0.23 eV to phonons, so the emission peaks at 0.64 eV. By the forces that set off that motion, the phonons' mean energy is 161 meV, and so the Huang–Rhys factor is 1.4. That makes the band 0.46 eV wide at half its height in the cold, and 0.46 eV at 300 K. The two states' parabolas cross 0.44 eV up, which is the classical barrier to capture without light. Any error in HSE06's gap passes into these energies. This capture is at the level (+1/0), 0.87 eV above the valence-band top and 0.25 eV below the conduction-band bottom. That isn't among the levels above, since the state at a charge of 0 misses being stable by 0.33 eV where it comes nearest. In that state, with one unpaired electron and 63% of the atoms' spin on one Sb and one Ga, it has 1 Ga at 1.60 Å and 1 Sb at 1.95 Å. Stiff modes rule the phonons' mean energy, and far softer ones the atoms' motion, so that Huang–Rhys factor can't be trusted. In our tests in GaN, this method's emission peaks were 0.15 to 0.9 eV too low."]}, "run_times": {"this_property": ["Our DFT code, r²SCAN single point, 2 runs (8 atoms): 5 s (54 k-points) and 8 s (256 k-points) on 4 vCPUs (AMD EPYC).", "Our DFT code, r²SCAN single point with band energies, 3 runs (8 atoms, 5×5×5 k-mesh): from 6 s (bands at 4 k-points) to 11 s (bands at 36 k-points) on 4 vCPUs (AMD EPYC), summing to 23 s.", "Our DFT code, HSE06 single point (8 atoms, 54 k-points): 17 s on 16 vCPUs (AMD EPYC).", "Our DFT code, r²SCAN DFPT Γ-point phonons, permittivity and Born charges with their ground state (8 atoms, 5×5×5 k-mesh, 7×7×7 k-mesh for the density and further k-points of its own for the field's response): 27 s on 16 vCPUs (AMD EPYC).", "pydefect, finite-size charge corrections, 15 runs: 2 to 3 s each on 4 vCPUs (AMD EPYC), summing to 36 s.", "Its runs, timed or not, include those on the perfect crystal, and any on an element, but not those behind its hull of competing phases."]}}